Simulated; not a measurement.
{"fragment": "SiFCH3", "formula": "SiCH3F", "face": "TaSi₂(10-12)", "about": "Part of a network of reactions for the thermal atomic layer deposition of TaSi2 on itself. The slab was cut from the crystal at rev-vdW-DF2's lattice (a = 4.800, c = 6.586 Å), and is 7.6 Å thick, with its lowest 52% of atoms held and Si outermost. In rev-vdW-DF2 it had the lowest surface energy of 24 endings of 6 low-index faces that aren't polar, each in its smallest cell, at chemical potentials midway between those of the film's equilibria with its two neighbouring solids. In rev-vdW-DF2's tests of this slab with Cl, CO and an adatom, a finer k-mesh than the energies' moved an energy of adsorption by up to 0.009 eV (0.6%), a wider cell (where the site was the same) by 0.01 eV (0.7%), and more held layers by 0.06 eV (3.8%), where the percentages are of those energies' mean size.", "method": "Plane-wave PAW DFT. rev-vdW-DF2 made the structures and vibrations, from starts that learned potentials proposed, and r²SCAN+rVV10, optB88-vdW and RPBE are single points on those structures. optB88-vdW is close kin to rev-vdW-DF2, so their agreement shows little, and RPBE has no dispersion, so it binds large fragments too weakly. A star marks what is adsorbed. Each fragment is alone in its cell on a clean face, where a film that grows is crowded and rough. Energies are electronic, with no zero-point energy unless they say so. The slab is Ta27Si60, with its lowest 45 atoms held, in a cell of 1.53 nm² by 25 Å, with a dipole correction. Its k-mesh is 2×2 shifted for structures and 3×3 shifted for energies, which are extrapolated from a Gaussian smearing of 0.2 eV. Each energy had a search for lower electronic states. rev-vdW-DF2's also tested for a magnet, and the other methods have spin only where it found one. Free molecules and solids were relaxed in rev-vdW-DF2 too, in cells and meshes of their own, and each method has one cutoff for them and the slab. Atoms count as bonded within 1.22 times the sum of their covalent radii plus 0.1 Å, and hollows of different stacking aren't told apart. Wavenumbers are with the slab held still, so by the reduced mass the stretch of a bond to one of its atoms is too low, by up to about half where that atom is much the lighter.", "search": "The learned potential PET-MAD relaxed 112 starts, which were made by docking it at random sites. It then tried 64 changes to the lowest. Another learned potential relaxed 144 more starts. DFT relaxed 5 of the proposed structures.", "known_errors": ["Against 9 binding energies of H, O and small molecules on Ru, Rh and Ir, derived from measurements, the mean absolute error was 0.33 eV (29% of the mean size) in rev-vdW-DF2, 0.49 (43%) in r²SCAN+rVV10, 0.33 (29%) in optB88-vdW and 0.29 (25%) in RPBE. In rev-vdW-DF2, all of them were too strong. RPBE's error is mostly that of NH₃ and two alkanes, which it binds too weakly or not at all. In rev-vdW-DF2, 7 differences between them of over 0.2 eV (0.61 on average) were 25% off, and 100% had the right sign. So rev-vdW-DF2 missed our pass mark (0.2 eV and 25%, with differences under 50% off and 85% right in sign). Trends between faces are barely tested. No measured case had a halogen, a precursor or a large ligand, or was on Mo or a compound.", "A random 75 early fragments were searched again, about three times as hard and from another seed. In rev-vdW-DF2 that found a state over 0.1 eV lower (3% of a mean formation energy) in 6 of them, by at most 0.8 eV. The larger ones among them had had about 50 to 65 starts on PET-MAD, where later ones have 112."], "first_starts_that_became_something_else_on_PET-MAD": {"SiCH3* + F*": 5}, "formation_energy_eV": {"reaction": "CH4(g) + SiH4(g) + HF(g) → SiFCH3* + 3 H2(g)", "rev-vdW-DF2": -1.44, "r²SCAN+rVV10": -1.52, "optB88-vdW": -1.46, "RPBE": -0.78, "range": "0.74 eV, 57% of their mean size (0.08 eV without RPBE)", "signs": "agree"}, "in_rev-vdW-DF2": {"bonded": "Si to 1 Si and 1 Ta", "bonds_to_the_slab_Å": {"Si5–Si(s)": [2.4], "Si5–Ta(s)": [2.58]}, "own_bonds_Å": {"C1–H2": 1.1, "C1–H3": 1.1, "C1–H4": 1.1, "C1–Si5": 1.87, "Si5–F6": 1.63}, "bader_charge_e": -0.02, "bader_charges_e": {"C1": -0.72, "H2": 0.02, "H3": 0.03, "H4": 0.03, "Si5": 1.49, "F6": -0.87}, "work_function_eV": {"clean": 4.94, "with_it": 4.81}, "d_band_centre_of_the_bonded_atoms_when_clean_eV": 0.62, "largest_move_of_a_slab_atom_Å": 0.22, "wavenumbers_cm-1": "35 88 103 145 164 186 212 315 683 737 755 806 1225 1392 1398 2938 3013 3031", "poses_and_their_eV_above_it_on_the_structures_mesh": [["Si to 1 Si and 1 Ta", 0.0], ["Si to 2 Si and 1 Ta", 0.04], ["Si to 1 Si and 1 Ta", 0.05], ["Si to 1 Si and 2 Ta; F to 1 Ta", 0.13]], "structure_Å": "C1 0.00 0.00 3.09; H2 -0.70 -0.77 2.75; H3 -0.57 0.76 3.65; H4 0.73 -0.45 3.78; Si5 0.85 0.80 1.63; F6 2.16 1.54 2.26; Ta(s) -0.04 1.27 -0.75; Si(s) 1.57 -0.81 0.01"}, "run_times": ["a search for a fragment's poses with the learned potential PET-MAD (93 atoms): 589 s on 16 vCPUs (Intel Xeon).", "relaxations with a learned potential, and not DFT (93 atoms): 22 s on one shared H100.", "rev-vdW-DF2 relaxation of a slab, 6 runs (87 to 93 atoms): 36 to 218 s each on 16 vCPUs (AMD EPYC).", "rev-vdW-DF2 single point on a slab, with a search for lower electronic states, 3 runs (87 to 93 atoms): 24 to 328 s each on 16 vCPUs (AMD EPYC).", "r²SCAN+rVV10 single point on a slab, with a search for lower electronic states, 2 runs (87 to 93 atoms): 135 to 248 s each on 16 vCPUs (AMD EPYC).", "optB88-vdW single point on a slab, with a search for lower electronic states, 2 runs (87 to 93 atoms): 43 to 234 s each on 16 vCPUs (AMD EPYC, Intel Xeon).", "RPBE single point on a slab, with a search for lower electronic states, 2 runs (87 to 93 atoms): 48 to 61 s each on 16 vCPUs (AMD EPYC).", "rev-vdW-DF2 force constants of an adsorbate by finite differences in the DFT code (93 atoms): 965 s on 16 vCPUs (AMD EPYC)."]}